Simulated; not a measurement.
{"formula": "HgCdO2", "space_group": "C2/m", "property": "Bader charges", "method": {"name": "r²SCAN, with Bader's analysis of the density", "program": "our DFT code", "known_error": "In our tests on over 100 crystals, our DFT code's and VASP's mean charges of an element differed by 0.01 e in the median, and by about 0.3 e at most, in perchlorates, where our DFT code's match a calculation with all the electrons."}, "notes": ["A Bader charge is not an oxidation state: in a salt it's usually smaller, and in an alloy it also counts how the atoms share the space.", "Our own script averages the atoms' charges, and gives any maximum of the density on a bond between two like atoms of a non-metal or metalloid to those atoms.", "The values leave out spin–orbit coupling.", "The remaining notes are on the crystal's structure and ground state.", "The gap of an oxide of Zn, Cd, In or tetravalent Sn in r²SCAN is often half the real one."], "values": {"mean_charges_e": {"Hg": 0.82, "Cd": 1.34, "O": -1.08}, "mean_basin_volumes_Å3": {"Hg": 23.4, "Cd": 14.4, "O": 13.5}}, "structure": {"cell": {"a": 6.043, "b": 3.476, "c": 6.297, "beta": 101.27}, "sites": [["Hg", "2a", 0, 0, 0], ["Cd", "2d", 0, 0.5, 0.5], ["O", "4i", 0.129, 0, 0.3139]], "relaxed_in": "r²SCAN", "starting_structure": "a calculated one from the Materials Project"}, "ground_state": {"method": "r²SCAN", "program": "our DFT code", "energy_above_hull_meV_per_atom": 0, "magnetic_order": "none"}, "run_times": {"this_property": ["Our DFT code, r²SCAN single point with Bader charges (4 atoms, 576 k-points): 6 s on 4 vCPUs (AMD EPYC)."]}}